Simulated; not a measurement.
{"formula": "CuHg2GaS4", "space_group": "I-4", "property": "point defect", "of": {"defect": "Li on Hg's site", "site": ["Hg", "2c", 0, 0.5, 0.25]}, "method": {"name": "HSE06 supercell at one k-point, with the atoms held where r²SCAN left them after a search in PBEsol, and corrected for its size", "program": "VASP 6.6.1, with our DFT code for the band gap and the permittivities, and pydefect 0.10.1 for the correction", "known_error": "Only two deep acceptors' levels were checked, which were 0.06 and 0.13 eV deeper than measured."}, "notes": ["Charges from +1 to −1 were calculated, in a supercell of 48 atoms whose images lie 10.5 Å apart. There, at one mean-value k-point, away from Γ, VASP relaxed eight defect structures with PBEsol, and then, with r²SCAN, the best at each charge that the defect held. A relaxation stops, often at its first step in the second functional, once it is predicted to gain under 4 meV more in the first or 8 meV in the second, and that gain is counted. One that runs out of steps may have up to 50 meV left. The size correction (after Kumagai and Oba) uses a static permittivity of 16 to 21 by axis, from our DFT code's perturbation theory with r²SCAN. That functional gives this crystal a direct gap of only 0.18 eV, so the permittivity is a rough one, from a coarse k-mesh that avoids the points of high symmetry. Of two sites it is on the one that is lowest at a charge of −1, by 0.04 eV in PBEsol. Its other charges were started only there, and on another site its levels may differ.", "A shallow level's depth isn't the hybrid's own, since the model takes its mass and permittivity from the study in r²SCAN.", "The remaining notes are on the crystal's structure and ground state.", "r²SCAN puts Cu's and Ag's filled d levels too high, so such a compound's gap is typically 0.6 to 1.1 eV too narrow, and can close."], "caution": "Some of these results are doubtful; see the notes after them.", "values": {"host_band_gap_eV": 0.98, "stable_charges": [0, -1], "transition_levels": [{"charges": "0/-1", "above_valence_band_eV": 0.02, "below_conduction_band_eV": 0.95, "kind": "shallow acceptor"}]}, "structure": {"cell": {"a": 5.661, "c": 10.972}, "sites": [["Cu", "2a", 0, 0, 0], ["Hg", "2b", 0, 0, 0.5], ["Hg", "2c", 0, 0.5, 0.25], ["Ga", "2d", 0, 0.5, 0.75], ["S", "8g", 0.2075, 0.2506, 0.8758]], "relaxed_in": "r²SCAN", "starting_structure": "a calculated one from the Alexandria database"}, "ground_state": {"method": "r²SCAN", "program": "our DFT code", "energy_above_hull_meV_per_atom": 17, "magnetic_order": "none"}, "notes_on_the_results": {"notes": ["VASP then ran HSE06 on two of the defect's structures and on the perfect cell, with the atoms held. Those are the states that were stable in r²SCAN or might become so, and the hybrid hasn't tested any other charge. The valence-band top is the perfect cell's highest level, moved by r²SCAN's step from its k-point to the true top, and the gap of 1.0 eV is HSE06's by our DFT code. These values leave out spin–orbit coupling, which narrows the ground state's gap by 0.04 eV.", "As the Fermi level rises through the gap, the defect's charge goes from 0 to −1. (0/−1) is shallow: no deeper state of its hole was found, and a hydrogen-like model with a calculated band mass of 0.54 free-electron masses binds it by roughly 0.024 eV. No positive state was found to be stable in the gap.", "Counting from the valence-band top, the study from r²SCAN's energies, in the same gap, has (0/−1) shallow, about 0.024 eV from the valence-band top by a hydrogen-like model.", "At a charge of −1, it has 4 S at 2.48 Å, where Hg had 4 S at 2.58 Å.", "In HSE06 some of the charge is in a band at a charge of 0, so that state is left out.", "These further numbers aren't settled. A state at a charge of 0 isn't counted, since some of the charge is in a band. If it is counted, then by HSE06's own states, at 0 and −1, (0/−1) lies 0.16 eV above the valence-band top. The energy of so spread a hole depends on the cell. At its one k-point, the perfect crystal's highest filled level lies 0.10 eV below the valence-band top, and the hole gains up to 0.12 eV by exchange with itself.", "Places off the site weren't searched at a charge of −1, and so small an ion may lie lower at one. Only the nearest neighbours are listed, so longer bonds may be left out."]}, "run_times": {"this_property": ["Our DFT code, r²SCAN single point (8 atoms, 4×4×4 k-mesh): 7 s on 4 vCPUs (AMD EPYC).", "Our DFT code, HSE06 single point, 2 runs (8 atoms, 5×5×5 k-mesh): 52 to 75 s each on 16 vCPUs (AMD EPYC).", "Our DFT code, HSE06 single point with band energies (8 atoms, 5×5×5 k-mesh, bands at 3 k-points): 89 s on 16 vCPUs (AMD EPYC).", "Our DFT code, r²SCAN single point with band energies (8 atoms, 5×5×5 k-mesh, bands at 4 k-points): 8 s on 4 vCPUs (AMD EPYC).", "Our DFT code, r²SCAN DFPT permittivity and Born charges with their ground state (8 atoms, 4×4×4 k-mesh): 1.9 min on 16 vCPUs (AMD EPYC).", "Our DFT code, r²SCAN DFPT Γ-point phonons with their ground state (8 atoms, 4×4×4 k-mesh): 7.2 min on 16 vCPUs (AMD EPYC).", "pydefect, finite-size charge corrections, 8 runs: 2 to 3 s each on 4 vCPUs, summing to 20 s.", "Its runs, timed or not, include those on the perfect crystal, and the semilocal search for the defect's structures."]}}